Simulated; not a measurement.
{"formula": "Li8CeO6", "space_group": "R-3", "property": "effective masses", "method": {"name": "r²SCAN without spin–orbit coupling or phonons, as the bare bands' conductivity masses, averaged over each edge's carriers at 300 K", "program": "The DFT code and BoltzTraP2 26.3.1"}, "notes": ["A carrier's mass is the harmonic mean over directions.", "The distance to the next band is the least at one k-point, among the states within 0.1 eV of the edge.", "Values are capped at 50 mₑ. A heavier mass is only rough, and the interpolation's noise can make it far too light.", "Coordinates of k are in the reciprocal axes of the conventional cell.", "The remaining notes are on the crystal's structure and ground state.", "The gap in r²SCAN is typically 20 to 30% too narrow, by our tests."], "caution": "Some of these results are doubtful; see the notes after them.", "values": {"electron_mass_mₑ": "over 50", "electron_masses_by_direction_mₑ": {"in the ab plane": "over 50", "along c": "over 50"}, "electron_density_of_states_mass_mₑ": "over 50", "conduction_bottom_at": "near k = (0.65, −0.29, 0.43)", "distance_to_the_next_conduction_band_eV": 0.21, "hole_mass_mₑ": 2.8, "hole_masses_by_direction_mₑ": {"in the ab plane": 3.0, "along c": 2.5}, "hole_density_of_states_mass_mₑ": 8.7, "effective_density_of_valence_states_at_300_K_per_cm3": 6.4e+20, "valence_top_at": "zone-boundary point k = (0.5, 0, 0.5)", "distance_to_the_next_valence_band_eV": 0.06}, "structure": {"cell": {"a": 5.584, "c": 16.079}, "sites": [["Li", "6c", 0, 0, 0.3573], ["Li", "18f", 0.0195, 0.3109, 0.2093], ["Ce", "3a", 0, 0, 0], ["O", "18f", 0.0059, 0.3562, 0.7526]], "relaxed_in": "r²SCAN", "starting_structure": "a calculated one from the Materials Project"}, "ground_state": {"method": "r²SCAN", "program": "dft", "energy_above_hull_meV_per_atom": 16, "magnetic_order": "none"}, "notes_on_the_results": {"notes": ["The conduction band comes within 0.02 eV of its bottom at the zone-boundary point k = (0.5, 0, 0.5) too.", "Electrons, whose edge lies at a point near k = (0.65, −0.29, 0.43): 250 mₑ in the ab plane and 12000 along c, with a harmonic mean of 370. Their band comes within 0.02 eV of that edge at the zone-boundary point k = (0.5, 0, 0.5), where the gap counts as direct. Their density-of-states mass, with all bands and valleys, is 53 mₑ. At the edge's own wavevector, the next band lies 0.31 eV higher. Among the states within 0.1 eV of the edge, that vertical distance falls to about 0.21 eV.", "The conduction band may be cerium's 4f, which r²SCAN misplaces."], "on_the_method": {"known_error": "We have no test on bands as narrow as its electrons', whose masses depend strongly on the functional, and whose real carriers often hop as small polarons."}}, "run_times": {"this_property": ["r²SCAN single point with band energies, 2 runs (15 atoms, 4×4×4 k-mesh): 5 s (bands at 1 k-point) and 11 s (bands at 74 k-points) on 4 vCPUs (AMD EPYC).", "r²SCAN single point with band energies, 4 runs (15 atoms, 4×4×4 k-mesh): from 7 s (bands at 265 k-points) to 9 s (bands at 320 k-points) on 16 vCPUs (AMD EPYC), summing to 34 s.", "BoltzTraP2, band interpolation and Boltzmann transport (15 atoms, 9 bands, 595 irreducible k-points): 13 s on 4 vCPUs (AMD EPYC).", "Together these used 11 vCPU-minutes."]}}